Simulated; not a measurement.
{"property": "migration barrier of a dopant or an impurity", "host": "TiSi2", "host_structure": "C54", "guest": "Pd", "defect": "Pd on a site of Ti, paired with a vacancy of Ti", "definition": "The highest point of the lowest path that was found on which the guest can travel without end in at least one direction, counted from the defect's lowest form (a form is a relaxed local minimum). As for diffusion in equilibrium, the path needn't pass through that form, though a guest that starts there has to get out of it first. Only paths on which the vacancy stays within 4.9 Å of the guest's site count, so the path has any way that the vacancy needs round the guest as well as their exchange. At most one host atom may be on a site of another element, and it has to stay near the guest. It leaves out the energy to form the vacancy.", "method": "Plane-wave PAW DFT in our DFT code, on the host's r²SCAN lattice, with the supercell fixed and all atoms free. Forms were relaxed from many starts and joined by climbing-image elastic bands, in r²SCAN at 420 eV, in 96 sites with 2×2×2 k-points. In all it took 25 relaxations and 37 bands in r²SCAN. r²SCAN's barrier is from single points on the deciding structures, at 520 eV with 4×4×4 k-points. It has no spin polarisation. There is no zero-point, thermal, spin–orbit or added dispersion term.", "known_errors": "r²SCAN missed 10 measured activation energies of solutes in Cu and Al by 0.23 eV on average (at worst 0.56 too low). No other host was checked. The search can miss a lower form or path. A second one, with other random starts and twice the effort, moved 3 of 97 barriers by over 0.1 eV. VASP, on the same structures, came within 0.02 eV of 18 r²SCAN barriers of closed-shell defects in hosts with a gap, on average, and 0.11 at worst.", "migration_barrier_eV": {"r2SCAN": 4.36}, "r2SCAN_barrier_is_for_travel": "in all three dimensions, to within about 0.05 eV", "highest_hop_in_which_the_guest_moves": {"top_over_the_lowest_form_eV": {"r2SCAN": 2.03}, "top_over_its_own_lower_end_in_r2SCAN_as_relaxed_eV": 2.04}, "directions": {"about": "These are r²SCAN's as relaxed, and those by extent count from form A. Directions and planes are in the conventional cell, and stand for their equivalents, which together may span more dimensions than one path does. All but the lowest had a lighter search, and so are upper bounds.", "r2SCAN_barriers_by_extent_of_travel_eV": {"along [0 1 1]": 4.3, "in all three dimensions": 4.33}}, "path": {"about": "Structures and energies here are r²SCAN's as relaxed, before the final single points, and energies count from form A. A letter stands for all of a form's copies by symmetry, and a hop may be taken either way. Up to five of the lowest forms are listed, with those on the path. Other atoms than those named may lie well off their sites.", "forms": {"A": {"r2SCAN_energy_eV": 0.0, "is": "Pd on a site of Ti, with a site of Ti empty 3.2 Å from its own. Nearest to the guest are 10 Si at 2.53 to 2.93 Å."}, "B": {"r2SCAN_energy_eV": 0.27, "is": "Pd on a site of Ti, with a site of Ti empty 4.9 Å from its own. Nearest to the guest are 10 Si at 2.55 to 2.92 Å and at least 2 Ti at 3.18 to 3.19 Å."}, "C": {"r2SCAN_energy_eV": 0.28, "is": "Pd on a site of Ti, with a site of Ti empty 4.8 Å from its own. Nearest to the guest are 4 Si at 2.53 to 2.59 Å and 6 Si at 2.81 to 2.98 Å."}, "D": {"r2SCAN_energy_eV": 0.35, "is": "Pd on a site of Ti, with a site of Ti empty 4.8 Å from its own. Nearest to the guest are 4 Si at 2.56 to 2.58 Å, 6 Si at 2.87 to 2.91 Å and at least 2 Ti at 3.18 Å."}, "E": {"r2SCAN_energy_eV": 0.45, "is": "Pd on a site of Ti, with a site of Ti empty 4.7 Å from its own. Nearest to the guest are 10 Si at 2.52 to 3.13 Å and 1 Ti at 3.13 Å."}}, "hops": [{"hop": 1, "between": ["A", "B"], "largest_moves": "Ti by 3.3 Å", "r2SCAN_energies_along_it_eV": [0.0, 0.47, 1.85, 3.47, 4.18, 3.83, 2.85, 1.22, 0.57, 0.27]}, {"hop": 2, "between": ["E", "B"], "largest_moves": "Ti by 3.3 Å", "r2SCAN_energies_along_it_eV": [0.45, 0.72, 1.9, 2.89, 3.8, 4.03, 3.61, 2.35, 0.66, 0.27]}, {"hop": 3, "between": ["E", "C"], "largest_moves": "Ti by 3.3 Å", "r2SCAN_energies_along_it_eV": [0.45, 0.68, 1.41, 3.07, 3.88, 4.3, 3.64, 1.97, 0.65, 0.28], "is_the_highest": true}, {"hop": 4, "between": ["A", "C"], "largest_moves": "Ti by 3.2 Å", "r2SCAN_energies_along_it_eV": [0.0, 0.66, 2.4, 3.48, 4.02, 3.85, 3.17, 2.07, 0.59, 0.28]}, {"hop": 5, "between": ["A", "A"], "largest_moves": "Pd by 3.1 Å", "r2SCAN_energies_along_it_eV": [0.0, 0.23, 0.82, 1.56, 2.04, 1.54, 0.81, 0.22, 0.0]}], "a_sequence_of_hops_that_repeats": [1, 2, 3, 4, 5], "at_the_highest_saddle": "Nearest to the guest are 10 Si at 2.52 to 3.00 Å and 1 Ti at 3.14 Å."}, "r2SCAN_as_relaxed_by_sites_in_the_supercell_eV": {"96": 4.3}, "structures": {"about": "The cells are the host's r²SCAN ones. The atoms are those within 4.5 Å of the guest, in Å from it, as r²SCAN relaxed them. The saddle needn't lie beside the lowest form.", "space_group": "Fddd (70)", "conventional_cell_ang": [[4.78, 0.0, 0.0], [0.0, 8.231, 0.0], [0.0, 0.0, 8.519]], "supercell_ang": [[0.0, 8.231, -8.519], [0.0, -8.231, -8.519], [-9.56, 8.231, 0.0]], "lowest_form": ["Pd 0.00 0.00 0.00", "Si 1.25 -0.73 -2.08", "Si -1.20 0.84 -2.10", "Si -1.20 -0.76 2.15", "Si 1.22 0.78 2.16", "Si -0.08 -2.79 -0.02", "Si -2.38 -1.49 -0.06", "Si -2.45 1.42 0.07", "Si 2.49 -1.39 0.07", "Si 2.48 1.44 0.00", "Si 0.02 2.93 0.04", "Ti 1.20 2.10 -2.10", "Ti 1.19 -2.06 2.15", "Ti -1.16 2.11 2.18", "Si 1.19 -3.34 -2.12", "Si -1.18 3.39 -2.10", "Si -1.18 -3.35 2.17", "Si -3.55 -0.69 -2.12", "Si 1.23 3.40 2.16", "Si 3.59 0.72 -2.11", "Si -3.56 0.72 2.17", "Si 3.61 -0.68 2.18", "Si -0.08 -1.39 -4.13", "Si 0.02 1.33 -4.23", "Si 0.03 -1.31 4.30", "Si 0.01 1.33 4.30"], "highest_saddle": ["Pd 0.00 0.00 0.00", "Si 1.13 -0.73 -2.13", "Si 1.12 0.82 2.15", "Si -1.32 -0.73 2.12", "Si -2.43 0.98 0.15", "Si -1.35 1.01 -2.11", "Si 2.39 -1.36 0.05", "Si 2.38 1.45 -0.01", "Si -0.09 -2.84 -0.01", "Si -0.11 2.94 0.01", "Si -2.62 -1.46 -0.05", "Ti 1.10 -2.03 2.13", "Ti -1.28 -1.99 -2.13", "Ti 1.14 2.13 -2.13", "Ti -1.30 2.11 2.10", "Si 1.10 -3.31 -2.15", "Si -1.31 -3.34 2.10", "Si 3.49 0.77 -2.11", "Si 3.50 -0.65 2.15", "Si 1.11 3.43 2.14", "Si -1.02 3.57 -2.25", "Si -3.71 -0.66 -2.16", "Ti -3.00 3.00 -1.06", "Si -3.72 0.78 2.22", "Si -0.07 -1.25 4.26", "Si -0.10 -1.26 -4.27", "Si -0.09 1.40 -4.25", "Si -0.10 1.39 4.27"]}, "warnings_in_any_run_including_those_set_aside": {"cutoff_below_recommended": "The cutoff of 420 eV is below the recommended 500 eV.", "neb_end_point": "The first end point is at least 0.148 eV higher than another geometry on the same side of the energy maximum, so the barrier from this end point is underestimated.", "neb_electronic_states": "The barrier may be based on energies from two different electronic states."}, "run_times": ["a stretch of the search, which is many r²SCAN relaxations and elastic bands, in our DFT code, 4 runs (95 atoms): 1,115 to 7,519 s each on 16 vCPUs (AMD EPYC, Intel Xeon).", "r²SCAN single point, at the higher cutoff and on the finer mesh, in our DFT code, 7 runs (95 atoms): 151 to 185 s each on 16 vCPUs (AMD EPYC)."]}